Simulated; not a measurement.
{"material": "amorphous Hf₅₅Al₄₅ oxide", "family": "amorphous high-κ oxides", "design": {"base": "Hf", "second": "Al", "second_percent": 45, "third": null, "third_percent": 0, "fourth": null, "fourth_percent": 0, "nitrogen": 0}, "nominal_atomic_percent": {"Al": 16.22, "Hf": 19.82, "O": 63.96}, "method": "One cell of this glass, which learned potentials quenched from the melt and DFT then relaxed. One cell's values scatter about the glass's. Springs kept the hot anions from pairing. So fast a quench leaves more disorder than a real glass has, and the composition may really crystallise or unmix. VASP then calculated the cells in r²SCAN+rVV10 at one k-point, without spin. A cell counts as relaxed if no force is over 0.15 eV/Å. A learned potential proposes how the ions follow a strain or a field, and directions in which it slides are pinned. That can leave one cell's modulus a fifth too high. The moduli are Voigt's averages, an upper bound. Neighbours are counted within 1.32 times the cation's usual distance to its three nearest anions, and their means are over the cations. The mean bond length averages each kind of bond's median. The formation energy is from the elements' crystals and molecules, whose runs had their own cutoff and k-meshes, with no correction. The electrons' responses are plain r²SCAN's. The spectrum is of independent electrons on a finer mesh, with the empty bands raised by HSE06's shift. Tauc's line is fitted where α is 30,000 to 200,000 per cm, and no gap is given where it ends well below the cells' lowest transitions. The index is at 633 nm, from ε∞ in a finite field, with that spectrum's dispersion.", "check_against_measurements": {"summary": "Against measurements on dense films and bulk glasses of oxides and oxynitrides, this method's mean error, and its root-mean-square error in a change, were: density 1% low and 5% (45 cases); Young's modulus 18% low and 21% (29 cases); index 1% high and 3% (34 cases); dielectric constant κ 3% low and 37% (76 cases); Tauc gap 13% low and 23% (31 cases, and 1 with no value). Over amorphous materials of all sorts, they were 1% high and 2% for 50 bond lengths, and 1% high and 13% for 53 coordination numbers. No formation energy or thermal conductivity was compared.", "properties": {"density": {"bar": "met", "least_change_taken_as_resolved": "12%"}, "Young's modulus": {"bar": "missed, with an error in a change of 21% (23% among films), against a bar of 11% and 64% for predicting no change", "least_change_taken_as_resolved": "26%"}, "refractive index": {"bar": "missed, with an error in a change of 4.1% among films, against a bar of 3.5% and 19% for predicting no change", "least_change_taken_as_resolved": "7%"}, "dielectric constant κ": {"bar": "missed, with an error in a change of 37% (45% among films), against a bar of 15% and 90% for predicting no change", "least_change_taken_as_resolved": "57%"}, "Tauc gap": {"bar": "missed, with an error in a change of 23%, against a bar of 9% and 39% for predicting no change", "least_change_taken_as_resolved": "26%"}, "mean bond length": {"bar": "missed, with an error in a change of 2.7% among films, against a bar of 2% and 22% for predicting no change", "least_change_taken_as_resolved": "4%"}, "mean coordination number": {"bar": "missed, with an error in a change of 13% (15% among films), against a bar of 10% and 69% for predicting no change", "least_change_taken_as_resolved": "17%"}}}, "atoms_in_the_cell": {"Al": 16, "Hf": 19, "O": 62}, "density_g_per_cm3": 6.912, "youngs_modulus_gpa": 135.627, "mean_coordination": 5.371, "mean_bond_length_angstrom": 1.982, "formation_energy_ev_per_atom": -3.503, "static_dielectric_constant": 13.637, "refractive_index": 1.916, "tauc_gap_ev": 5.717, "bulk_modulus_gpa": 121.117, "shear_modulus_gpa": 51.633, "electronic_dielectric_constant": 3.583, "hse06_gap_between_levels_at_gamma_ev": 5.364, "failures": [], "structure_from_the_learned_potential": {"cubic_cell_side_angstrom": 10.534, "positions_angstrom": {"Al": [[8.357, 1.068, 5.488], [10.511, 6.206, 8.043], [1.119, 2.698, 1.654], [4.432, 1.46, 9.863], [6.038, 3.037, 4.29], [5.591, 8.469, 1.057], [2.58, 7.577, 1.727], [9.371, 1.059, 2.402], [3.308, 9.036, 9.673], [0.48, 4.36, 5.635], [1.499, 10.135, 1.707], [4.598, 7.598, 3.833], [6.606, 6.531, 5.726], [8.518, 8.794, 5.156], [2.674, 6.548, 7.776], [3.802, 1.564, 2.538]], "Hf": [[2.913, 10.372, 7.065], [8.375, 3.569, 6.936], [0.941, 1.277, 9.221], [9.415, 4.224, 3.297], [0.785, 5.421, 0.252], [5.745, 5.056, 8.206], [6.019, 8.341, 7.988], [9.571, 9.613, 7.929], [9.568, 8.108, 2.51], [6.094, 1.145, 7.178], [7.695, 0.007, 10.401], [6.369, 10.344, 3.603], [3.451, 3.107, 7.127], [8.761, 3.47, 10.292], [3.795, 4.088, 0.59], [8.334, 6.86, 10.316], [1.408, 7.722, 4.869], [6.656, 5.523, 2.339], [3.117, 4.574, 3.95]], "O": [[9.609, 0.265, 9.539], [10.275, 10.069, 2.216], [10.044, 4.859, 7.015], [4.616, 3.873, 4.96], [6.931, 6.71, 8.918], [1.949, 1.723, 7.463], [7.161, 5.048, 6.404], [3.591, 2.859, 9.222], [4.418, 2.112, 0.963], [0.998, 10.056, 8.079], [8.613, 6.084, 3.042], [7.543, 3.853, 8.781], [5.301, 1.61, 3.493], [10.16, 4.043, 1.34], [6.264, 10.059, 1.473], [1.311, 8.162, 2.803], [8.448, 1.659, 0.911], [5.021, 9.161, 4.314], [9.595, 3.291, 5.188], [2.189, 9.337, 5.548], [7.53, 7.912, 6.279], [9.643, 7.691, 8.443], [2.498, 5.9, 1.291], [9.97, 7.906, 4.586], [4.958, 9.919, 7.43], [5.3, 6.804, 6.898], [2.145, 3.866, 5.665], [7.548, 9.57, 8.553], [6.898, 10.513, 5.614], [1.3, 6.648, 6.607], [10.196, 6.915, 1.015], [3.675, 5.116, 7.651], [4.286, 7.849, 2.091], [10.256, 2.821, 9.144], [7.89, 8.883, 3.501], [2.633, 2.995, 2.705], [9.406, 10.115, 5.937], [5.015, 8.601, 9.944], [4.172, 1.351, 6.314], [5.979, 6.528, 4.09], [3.145, 6.651, 4.255], [0.626, 5.132, 4.025], [3.109, 8.211, 8.147], [2.876, 0.144, 2.588], [4.721, 4.691, 2.388], [3.229, 0.23, 9.353], [6.091, 1.048, 9.37], [6.712, 7.167, 1.189], [7.744, 4.973, 0.705], [8.496, 8.79, 0.568], [5.49, 3.124, 7.539], [1.82, 3.667, 0.311], [8.228, 0.979, 3.696], [7.054, 2.469, 5.593], [9.629, 5.39, 9.539], [5.022, 5.105, 10.057], [1.499, 6.089, 9.037], [10.475, 2.295, 2.913], [1.216, 1.141, 0.728], [2.225, 8.841, 0.517], [7.329, 3.821, 3.316], [8.348, 1.521, 7.286]]}}, "structure_relaxed_by_dft": {"cubic_cell_side_angstrom": 10.497, "positions_angstrom": {"Al": [[8.444, 1.194, 5.43], [10.484, 6.163, 7.977], [1.101, 2.697, 1.629], [4.432, 1.463, 9.832], [5.985, 3.045, 4.307], [5.585, 8.441, 1.068], [2.575, 7.532, 1.756], [9.349, 1.025, 2.364], [3.308, 9.011, 9.653], [0.45, 4.126, 5.606], [1.474, 10.093, 1.674], [4.575, 7.593, 3.864], [6.618, 6.517, 5.698], [8.397, 8.93, 5.162], [2.67, 6.546, 7.747], [3.761, 1.562, 2.541]], "Hf": [[2.93, 10.353, 7.039], [8.326, 3.552, 6.989], [0.928, 1.301, 9.168], [9.346, 4.15, 3.272], [0.774, 5.417, 0.244], [5.719, 5.046, 8.191], [6.018, 8.305, 7.943], [9.568, 9.575, 7.878], [9.502, 8.032, 2.561], [6.139, 1.105, 7.144], [7.67, 0.01, 10.326], [6.348, 10.351, 3.567], [3.487, 3.102, 7.071], [8.72, 3.448, 10.272], [3.766, 4.07, 0.571], [8.32, 6.836, 10.267], [1.362, 7.735, 4.88], [6.608, 5.504, 2.329], [3.084, 4.578, 3.929]], "O": [[9.59, 0.269, 9.481], [10.236, 9.999, 2.194], [10.017, 4.803, 6.932], [4.58, 3.892, 4.978], [6.899, 6.681, 8.883], [1.96, 1.747, 7.431], [7.161, 5.039, 6.385], [3.635, 2.88, 9.186], [4.388, 2.099, 0.972], [1.025, 10.033, 8.055], [8.588, 6.036, 3.068], [7.479, 3.869, 8.799], [5.252, 1.632, 3.497], [10.125, 4.014, 1.333], [6.237, 10.045, 1.469], [1.271, 8.059, 2.814], [8.431, 1.645, 0.898], [5.015, 9.163, 4.316], [9.538, 3.027, 5.227], [2.191, 9.331, 5.522], [7.513, 7.908, 6.275], [9.609, 7.648, 8.413], [2.477, 5.844, 1.33], [9.885, 7.95, 4.622], [4.961, 9.879, 7.382], [5.282, 6.786, 6.841], [2.147, 3.821, 5.639], [7.527, 9.575, 8.463], [7.018, 10.434, 5.56], [1.28, 6.673, 6.611], [10.118, 6.871, 1.02], [3.665, 5.109, 7.624], [4.28, 7.814, 2.108], [10.156, 2.817, 9.033], [7.837, 8.867, 3.468], [2.6, 2.997, 2.675], [9.458, 10.171, 5.916], [5.017, 8.586, 9.917], [4.194, 1.345, 6.28], [5.962, 6.52, 4.075], [3.11, 6.643, 4.261], [0.566, 4.98, 4.037], [3.118, 8.203, 8.12], [2.839, 0.135, 2.576], [4.694, 4.653, 2.399], [3.229, 0.241, 9.324], [6.081, 1.059, 9.338], [6.724, 7.153, 1.198], [7.736, 4.947, 0.731], [8.448, 8.771, 0.498], [5.523, 3.112, 7.508], [1.786, 3.635, 0.251], [8.193, 1.005, 3.641], [7.013, 2.447, 5.579], [9.605, 5.345, 9.479], [5.003, 5.14, 10.058], [1.505, 6.076, 9.007], [10.441, 2.263, 2.894], [1.186, 1.137, 0.709], [2.216, 8.789, 0.53], [7.275, 3.805, 3.326], [8.283, 1.512, 7.298]]}}, "run_times": ["melt and quench on the learned potential PET-MAD-S 1.6, 4 runs (97 to 100 atoms): 4,028 to 4,944 s each on 4 vCPUs (AMD EPYC, Intel Xeon).", "r²SCAN+rVV10 relaxation in VASP, 6 runs (97 to 100 atoms): 232 to 399 s each on 16 vCPUs (AMD EPYC, Intel Xeon).", "r²SCAN response to a field in VASP, 4 runs (97 to 100 atoms): 766 to 1,595 s each on 16 vCPUs (AMD EPYC, Intel Xeon).", "r²SCAN+rVV10 force constants in VASP, 4 runs (97 to 100 atoms): 550 to 874 s each on 16 vCPUs (AMD EPYC, Intel Xeon).", "r²SCAN+rVV10 elastic constants in VASP, 6 runs (97 to 100 atoms): 650 to 1,843 s each on 16 vCPUs (AMD EPYC, Intel Xeon).", "HSE06 levels in VASP, 4 runs (97 to 100 atoms): 132 to 432 s each on 16 vCPUs (AMD EPYC, Intel Xeon).", "r²SCAN optical spectrum in VASP, 4 runs (97 to 100 atoms): 400 to 809 s each on 16 vCPUs (AMD EPYC, Intel Xeon).", "melt and quench on the learned potential PET-MAD-S 1.6 (with VASP's single points, to correct its pressure), 2 runs (97 to 100 atoms): 3,298 to 6,639 s each on 4 vCPUs (AMD EPYC, Intel Xeon)."]}